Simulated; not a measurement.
{"material": "amorphous Sc₂O₃ on GaN", "family": "amorphous insulators on GaN and silicon carbide", "design": {"channel": "GaN", "host": "Sc", "guest": null, "share": 0.3, "nitrogen": 0}, "what": "one periodic stack of amorphous Sc₂O₃ and GaN(0001), with two interfaces", "formula": "Ga120Sc44H18N120O75", "method": "Quenched from the melt with the learned potential PET-MAD, and partly relaxed in r²SCAN with the channel's inner planes held. The barriers use this stack's line-up, HSE06 edges for the channel, and dielectric-dependent PBE0 edges for the vibrating glass. The channel is two mirrored halves, whose backs are capped with hydrogen and face each other across a gap.", "check_against_measurements": {"summary": "Barriers for holes were compared with 18 photoemission values from three groups, mostly of simple oxides on GaN. A change of insulator within one group's values was 0.63 eV off, against 1.03 eV for predicting no change, but among the metal oxides alone it was hardly better than predicting no change. Barriers for electrons failed the same check (1.6 eV off, no better than no change), and oxynitrides, the interface's own dipole and the other properties are unchecked.", "properties": {"barrier for holes": {"bar": "missed, with an error in a change of 0.63 eV, where 0.5 was allowed and predicting no change gives 1.03", "least_change_taken_as_resolved": "0.65 eV"}}, "failed": {"barrier for electrons": "an error in a change of 1.63 eV, against a bar of 0.50 and 1.60 for predicting no change"}}, "caveats": ["The hybrid's gaps of these glasses can miss those of real films by about 2 eV either way. Silica's is 9.9 eV against a measured 8.9 (Afanas'ev and Stesmans, 2000), and MgO's barriers on GaN are 2.3 eV for holes and 0.1 for electrons, against a measured 1.2 and 2.8 (Supardan and colleagues, 2019)."], "caution": "Some of these results are doubtful; see the notes after them.", "quench_ps": 13.8, "barriers_ev": {"electrons": 1.826, "holes": 0.797}, "r2scan_gap_at_one_k_point_ev": 2.299, "largest_force_left_ev_angstrom": 0.09, "structure_from_learned_potential": {"lattice_angstrom": [[9.567, 5.524, 0.0], [-9.567, 5.524, 0.0], [0.0, 0.0, 44.247]], "sites_fractional": [["Ga", 0.0018, 0.4975, 0.6339], ["Ga", 0.1678, 0.8296, 0.632], ["Ga", 0.9997, 0.9986, 0.6335], ["Ga", 0.1673, 0.3314, 0.6342], ["Ga", 0.3327, 0.6635, 0.6347], ["Ga", 0.3348, 0.1648, 0.633], ["Ga", 0.5001, 0.4977, 0.633], ["Ga", 0.6688, 0.833, 0.634], ["Ga", 0.5026, 0.9988, 0.6336], ["Ga", 0.6673, 0.3301, 0.634], ["Ga", 0.8329, 0.6633, 0.6319], ["Ga", 0.8343, 0.164, 0.6349], ["N", 0.1667, 0.6628, 0.6189], ["N", 0.3348, 0.998, 0.6191], ["N", 0.1675, 0.1652, 0.6196], ["N", 0.3332, 0.4973, 0.6195], ["N", 0.5, 0.8303, 0.6203], ["N", 0.5018, 0.3315, 0.6194], ["N", 0.6662, 0.6649, 0.619], ["N", 0.8344, 0.9999, 0.6194], ["N", 0.6695, 0.1655, 0.6196], ["N", 0.8343, 0.4961, 0.6194], ["N", 0.0007, 0.8322, 0.6192], ["N", 0.0002, 0.3304, 0.62], ["Ga", 0.1667, 0.6657, 0.5751], ["Ga", 0.3338, 0.9999, 0.5751], ["Ga", 0.1667, 0.1667, 0.5754], ["Ga", 0.3331, 0.4997, 0.5754], ["Ga", 0.4998, 0.8327, 0.5757], ["Ga", 0.5005, 0.3332, 0.5752], ["Ga", 0.6664, 0.6667, 0.5751], ["Ga", 0.8334, 0.0003, 0.5754], ["Ga", 0.6674, 0.1666, 0.5755], ["Ga", 0.8335, 0.4992, 0.5752], ["Ga", 0.0002, 0.8336, 0.575], ["Ga", 0.9999, 0.3327, 0.5757], ["N", 0.0, 0.5, 0.561], ["N", 0.1667, 0.8333, 0.561], ["N", 0.0, 0.0, 0.561], ["N", 0.1667, 0.3333, 0.561], ["N", 0.3333, 0.6667, 0.561], ["N", 0.3333, 0.1667, 0.561], ["N", 0.5, 0.5, 0.561], ["N", 0.6667, 0.8333, 0.561], ["N", 0.5, 0.0, 0.561], ["N", 0.6667, 0.3333, 0.561], ["N", 0.8333, 0.6667, 0.561], ["N", 0.8333, 0.1667, 0.561], ["Ga", 0.0, 0.5, 0.5167], ["Ga", 0.1667, 0.8333, 0.5167], ["Ga", 0.0, 0.0, 0.5167], ["Ga", 0.1667, 0.3333, 0.5167], ["Ga", 0.3333, 0.6667, 0.5167], ["Ga", 0.3333, 0.1667, 0.5167], ["Ga", 0.5, 0.5, 0.5167], ["Ga", 0.6667, 0.8333, 0.5167], ["Ga", 0.5, 0.0, 0.5167], ["Ga", 0.6667, 0.3333, 0.5167], ["Ga", 0.8333, 0.6667, 0.5167], ["Ga", 0.8333, 0.1667, 0.5167], ["N", 0.1667, 0.6667, 0.5023], ["N", 0.3333, 1.0, 0.5023], ["N", 0.1667, 0.1667, 0.5023], ["N", 0.3333, 0.5, 0.5023], ["N", 0.5, 0.8333, 0.5023], ["N", 0.5, 0.3333, 0.5023], ["N", 0.6667, 0.6667, 0.5023], ["N", 0.8333, 1.0, 0.5023], ["N", 0.6667, 0.1667, 0.5023], ["N", 0.8333, 0.5, 0.5023], ["N", 0.0, 0.8333, 0.5023], ["N", 1.0, 0.3333, 0.5023], ["Ga", 0.1667, 0.6667, 0.458], ["Ga", 0.3333, 1.0, 0.458], ["Ga", 0.1667, 0.1667, 0.458], ["Ga", 0.3333, 0.5, 0.458], ["Ga", 0.5, 0.8333, 0.458], ["Ga", 0.5, 0.3333, 0.458], ["Ga", 0.6667, 0.6667, 0.458], ["Ga", 0.8333, 1.0, 0.458], ["Ga", 0.6667, 0.1667, 0.458], ["Ga", 0.8333, 0.5, 0.458], ["Ga", 0.0, 0.8333, 0.458], ["Ga", 1.0, 0.3333, 0.458], ["N", 0.0, 0.5, 0.4436], ["N", 0.1667, 0.8333, 0.4436], ["N", 0.0, 0.0, 0.4436], ["N", 0.1667, 0.3333, 0.4436], ["N", 0.3333, 0.6667, 0.4436], ["N", 0.3333, 0.1667, 0.4436], ["N", 0.5, 0.5, 0.4436], ["N", 0.6667, 0.8333, 0.4436], ["N", 0.5, 0.0, 0.4436], ["N", 0.6667, 0.3333, 0.4436], ["N", 0.8333, 0.6667, 0.4436], ["N", 0.8333, 0.1667, 0.4436], ["Ga", 0.0, 0.5, 0.3993], ["Ga", 0.1667, 0.8333, 0.3993], ["Ga", 0.0, 0.0, 0.3993], ["Ga", 0.1667, 0.3333, 0.3993], ["Ga", 0.3333, 0.6667, 0.3993], ["Ga", 0.3333, 0.1667, 0.3993], ["Ga", 0.5, 0.5, 0.3993], ["Ga", 0.6667, 0.8333, 0.3993], ["Ga", 0.5, 0.0, 0.3993], ["Ga", 0.6667, 0.3333, 0.3993], ["Ga", 0.8333, 0.6667, 0.3993], ["Ga", 0.8333, 0.1667, 0.3993], ["N", 0.1667, 0.6667, 0.3849], ["N", 0.3333, 1.0, 0.3849], ["N", 0.1667, 0.1667, 0.3849], ["N", 0.3333, 0.5, 0.3849], ["N", 0.5, 0.8333, 0.3849], ["N", 0.5, 0.3333, 0.3849], ["N", 0.6667, 0.6667, 0.3849], ["N", 0.8333, 1.0, 0.3849], ["N", 0.6667, 0.1667, 0.3849], ["N", 0.8333, 0.5, 0.3849], ["N", 0.0, 0.8333, 0.3849], ["N", 1.0, 0.3333, 0.3849], ["H", 0.3333, 1.0, 0.3618], ["H", 0.1667, 0.1667, 0.3618], ["H", 0.3333, 0.5, 0.3618], ["H", 0.5, 0.8333, 0.3618], ["H", 0.6667, 0.6667, 0.3618], ["H", 0.6667, 0.1667, 0.3618], ["H", 0.8333, 0.5, 0.3618], ["H", 0.0, 0.8333, 0.3618], ["H", 1.0, 0.3333, 0.3618], ["Ga", 0.0018, 0.5023, 0.0002], ["Ga", 0.167, 0.834, 0.0014], ["Ga", 0.0, 0.0021, 0.0001], ["Ga", 0.1681, 0.3369, 0.9989], ["Ga", 0.3349, 0.6693, 0.9998], ["Ga", 0.3348, 0.1689, 0.0011], ["Ga", 0.5023, 0.5033, 0.9995], ["Ga", 0.6677, 0.8369, 0.9992], ["Ga", 0.5016, 0.0027, 0.9989], ["Ga", 0.6681, 0.3371, 0.0], ["Ga", 0.8335, 0.6707, 0.0003], ["Ga", 0.8347, 0.1694, 0.9994], ["N", 0.168, 0.6676, 0.0148], ["N", 0.3354, 0.0018, 0.0146], ["N", 0.1672, 0.1699, 0.0142], ["N", 0.3357, 0.5027, 0.014], ["N", 0.5011, 0.8359, 0.0141], ["N", 0.5014, 0.3366, 0.0144], ["N", 0.666, 0.6698, 0.0144], ["N", 0.8338, 0.0028, 0.0141], ["N", 0.6684, 0.1701, 0.014], ["N", 0.835, 0.503, 0.0143], ["N", 0.0003, 0.8358, 0.0149], ["N", 0.0004, 0.3351, 0.0142], ["Ga", 0.1671, 0.6665, 0.0588], ["Ga", 0.3342, 0.0002, 0.0587], ["Ga", 0.1666, 0.1673, 0.0585], ["Ga", 0.3337, 0.5003, 0.0583], ["Ga", 0.5003, 0.8338, 0.0583], ["Ga", 0.5005, 0.3341, 0.0587], ["Ga", 0.6664, 0.6671, 0.0585], ["Ga", 0.8333, 0.0003, 0.0584], ["Ga", 0.6671, 0.167, 0.0583], ["Ga", 0.8336, 0.5003, 0.0585], ["Ga", 0.9999, 0.8336, 0.0588], ["Ga", 0.0001, 0.3334, 0.0584], ["N", 0.0, 0.5, 0.0732], ["N", 0.1667, 0.8333, 0.0732], ["N", 0.0, 0.0, 0.0732], ["N", 0.1667, 0.3333, 0.0732], ["N", 0.3333, 0.6667, 0.0732], ["N", 0.3333, 0.1667, 0.0732], ["N", 0.5, 0.5, 0.0732], ["N", 0.6667, 0.8333, 0.0732], ["N", 0.5, 0.0, 0.0732], ["N", 0.6667, 0.3333, 0.0732], ["N", 0.8333, 0.6667, 0.0732], ["N", 0.8333, 0.1667, 0.0732], ["Ga", 0.0, 0.5, 0.1174], ["Ga", 0.1667, 0.8333, 0.1174], ["Ga", 0.0, 0.0, 0.1174], ["Ga", 0.1667, 0.3333, 0.1174], ["Ga", 0.3333, 0.6667, 0.1174], ["Ga", 0.3333, 0.1667, 0.1174], ["Ga", 0.5, 0.5, 0.1174], ["Ga", 0.6667, 0.8333, 0.1174], ["Ga", 0.5, 0.0, 0.1174], ["Ga", 0.6667, 0.3333, 0.1174], ["Ga", 0.8333, 0.6667, 0.1174], ["Ga", 0.8333, 0.1667, 0.1174], ["N", 0.1667, 0.6667, 0.1319], ["N", 0.3333, 1.0, 0.1319], ["N", 0.1667, 0.1667, 0.1319], ["N", 0.3333, 0.5, 0.1319], ["N", 0.5, 0.8333, 0.1319], ["N", 0.5, 0.3333, 0.1319], ["N", 0.6667, 0.6667, 0.1319], ["N", 0.8333, 1.0, 0.1319], ["N", 0.6667, 0.1667, 0.1319], ["N", 0.8333, 0.5, 0.1319], ["N", 0.0, 0.8333, 0.1319], ["N", 1.0, 0.3333, 0.1319], ["Ga", 0.1667, 0.6667, 0.1761], ["Ga", 0.3333, 1.0, 0.1761], ["Ga", 0.1667, 0.1667, 0.1761], ["Ga", 0.3333, 0.5, 0.1761], ["Ga", 0.5, 0.8333, 0.1761], ["Ga", 0.5, 0.3333, 0.1761], ["Ga", 0.6667, 0.6667, 0.1761], ["Ga", 0.8333, 1.0, 0.1761], ["Ga", 0.6667, 0.1667, 0.1761], ["Ga", 0.8333, 0.5, 0.1761], ["Ga", 0.0, 0.8333, 0.1761], ["Ga", 1.0, 0.3333, 0.1761], ["N", 0.0, 0.5, 0.1906], ["N", 0.1667, 0.8333, 0.1906], ["N", 0.0, 0.0, 0.1906], ["N", 0.1667, 0.3333, 0.1906], ["N", 0.3333, 0.6667, 0.1906], ["N", 0.3333, 0.1667, 0.1906], ["N", 0.5, 0.5, 0.1906], ["N", 0.6667, 0.8333, 0.1906], ["N", 0.5, 0.0, 0.1906], ["N", 0.6667, 0.3333, 0.1906], ["N", 0.8333, 0.6667, 0.1906], ["N", 0.8333, 0.1667, 0.1906], ["Ga", 0.0, 0.5, 0.2348], ["Ga", 0.1667, 0.8333, 0.2348], ["Ga", 0.0, 0.0, 0.2348], ["Ga", 0.1667, 0.3333, 0.2348], ["Ga", 0.3333, 0.6667, 0.2348], ["Ga", 0.3333, 0.1667, 0.2348], ["Ga", 0.5, 0.5, 0.2348], ["Ga", 0.6667, 0.8333, 0.2348], ["Ga", 0.5, 0.0, 0.2348], ["Ga", 0.6667, 0.3333, 0.2348], ["Ga", 0.8333, 0.6667, 0.2348], ["Ga", 0.8333, 0.1667, 0.2348], ["N", 0.1667, 0.6667, 0.2493], ["N", 0.3333, 1.0, 0.2493], ["N", 0.1667, 0.1667, 0.2493], ["N", 0.3333, 0.5, 0.2493], ["N", 0.5, 0.8333, 0.2493], ["N", 0.5, 0.3333, 0.2493], ["N", 0.6667, 0.6667, 0.2493], ["N", 0.8333, 1.0, 0.2493], ["N", 0.6667, 0.1667, 0.2493], ["N", 0.8333, 0.5, 0.2493], ["N", 0.0, 0.8333, 0.2493], ["N", 1.0, 0.3333, 0.2493], ["H", 0.3333, 1.0, 0.2723], ["H", 0.1667, 0.1667, 0.2723], ["H", 0.3333, 0.5, 0.2723], ["H", 0.5, 0.8333, 0.2723], ["H", 0.6667, 0.6667, 0.2723], ["H", 0.6667, 0.1667, 0.2723], ["H", 0.8333, 0.5, 0.2723], ["H", 0.0, 0.8333, 0.2723], ["H", 1.0, 0.3333, 0.2723], ["O", 0.1707, 0.8215, 0.674], ["Sc", 0.8357, 0.4953, 0.7004], ["O", 0.6707, 0.007, 0.9073], ["O", 0.8123, 0.8454, 0.9034], ["O", 0.65, 0.1677, 0.7796], ["O", 0.1864, 0.3268, 0.7844], ["O", 0.5162, 0.8236, 0.8441], ["O", 0.0008, 0.4902, 0.6765], ["O", 0.1677, 0.9784, 0.7203], ["O", 0.8075, 0.4933, 0.7825], ["O", 0.9964, 0.6662, 0.7235], ["O", 0.7249, 0.5479, 0.9025], ["O", 0.5149, 0.5076, 0.8358], ["Sc", 0.6677, 0.1718, 0.9321], ["Sc", 0.1984, 0.0257, 0.8219], ["Sc", 0.3579, 0.816, 0.8164], ["O", 0.1741, 0.3446, 0.8506], ["O", 0.8345, 0.8093, 0.7229], ["Sc", 0.5031, 0.3345, 0.7035], ["O", 0.009, 0.1554, 0.7253], ["O", 0.1702, 0.364, 0.958], ["Sc", 0.008, 0.3364, 0.931], ["O", 0.0398, 0.8471, 0.8449], ["O", 0.6759, 0.8439, 0.957], ["Sc", 0.1741, 0.1595, 0.7023], ["Sc", 0.1603, 0.5134, 0.863], ["Sc", 0.664, 0.1534, 0.7034], ["Sc", 0.3302, 0.37, 0.8181], ["O", 0.8336, 0.6557, 0.6736], ["O", 0.005, 0.1755, 0.9058], ["O", 0.8387, 0.331, 0.725], ["Sc", 0.1901, 0.8409, 0.8761], ["Sc", 0.5532, 0.688, 0.8187], ["O", 0.3398, 0.5798, 0.8102], ["Sc", 0.7179, 0.025, 0.7923], ["O", 0.5276, 0.8384, 0.7837], ["O", 0.3097, 0.2035, 0.8461], ["Sc", 0.0444, 0.1248, 0.7737], ["O", 0.989, 0.7738, 0.7846], ["Sc", 0.1706, 0.6604, 0.7025], ["O", 0.3424, 0.9731, 0.8468], ["Sc", 0.0076, 0.6241, 0.8123], ["O", 0.1706, 0.5092, 0.908], ["Sc", 0.1691, 0.6832, 0.9338], ["O", 0.4725, 0.3216, 0.7921], ["O", 0.0023, 0.9973, 0.6756], ["Sc", 0.8368, 0.3328, 0.7721], ["Sc", 0.8116, 0.6539, 0.7592], ["O", 0.1649, 0.8345, 0.9597], ["Sc", 0.497, 0.8268, 0.74], ["O", 0.839, 0.5713, 0.8433], ["Sc", 0.6708, 0.681, 0.9311], ["Sc", 0.8301, 0.9854, 0.7054], ["O", 0.6721, 0.9978, 0.7268], ["Sc", 0.7939, 0.4031, 0.8704], ["O", 0.1781, 0.6888, 0.8444], ["O", 0.4995, 0.6591, 0.7244], ["O", 0.0141, 0.4482, 0.7989], ["O", 0.8138, 0.6603, 0.9591], ["Sc", 0.8542, 0.0096, 0.9315], ["O", 0.0374, 0.0782, 0.8212], ["O", 0.6973, 0.6604, 0.7918], ["O", 0.6693, 0.3287, 0.6765], ["Sc", 0.1935, 0.5122, 0.778], ["Sc", 0.4933, 0.8437, 0.9299], ["O", 0.7493, 0.7918, 0.8456], ["Sc", 0.6606, 0.6663, 0.6991], ["O", 0.3382, 0.1642, 0.6751], ["O", 0.665, 0.3422, 0.9575], ["O", 0.3355, 0.327, 0.7213], ["O", 0.8353, 0.1605, 0.6777], ["O", 0.0044, 0.0032, 0.958], ["Sc", 0.3391, 0.9927, 0.6981], ["O", 0.8357, 0.3503, 0.9121], ["O", 0.3432, 0.3453, 0.9076], ["Sc", 0.4808, 0.3191, 0.9338], ["O", 0.5367, 0.2106, 0.9054], ["Sc", 0.3354, 0.4976, 0.7031], ["O", 0.3352, 0.6777, 0.9574], ["O", 0.842, 0.1736, 0.9567], ["O", 0.4998, 0.496, 0.6753], ["O", 0.319, 0.8341, 0.7268], ["Sc", 0.6485, 0.4624, 0.8153], ["Sc", 0.8891, 0.8585, 0.8125], ["Sc", 0.9997, 0.8251, 0.6977], ["O", 0.1944, 0.0273, 0.8961], ["O", 0.6926, 0.8363, 0.675], ["Sc", 0.8644, 0.7228, 0.8758], ["O", 0.0043, 0.5118, 0.9577], ["Sc", 0.9761, 0.2429, 0.8283], ["O", 0.9582, 0.3895, 0.8556], ["Sc", 0.1831, 0.208, 0.8833], ["O", 0.1623, 0.3247, 0.6765], ["O", 0.1682, 0.4957, 0.7276], ["Sc", 0.8415, 0.5225, 0.9353], ["Sc", 0.3391, 0.5072, 0.9314], ["O", 0.782, 0.0744, 0.8363], ["O", 0.4938, 0.1615, 0.7251], ["O", 0.6792, 0.5082, 0.7232], ["Sc", 0.4696, 0.1623, 0.7729], ["O", 0.6309, 0.2959, 0.8436], ["O", 0.0168, 0.6886, 0.9031], ["Sc", 0.1795, 0.8665, 0.7619], ["O", 0.3191, 0.8222, 0.9066], ["O", 0.5224, 0.0094, 0.9576], ["Sc", 0.0038, 0.3226, 0.7037], ["O", 0.8421, 0.9454, 0.7788], ["Sc", 0.4554, 0.1648, 0.8643], ["Sc", 0.169, 0.9991, 0.9401], ["O", 0.1845, 0.0532, 0.7768], ["O", 0.5023, 0.5005, 0.9565], ["O", 0.5026, 0.6782, 0.9112], ["O", 0.3339, 0.1654, 0.959], ["O", 0.3099, 0.6397, 0.6758], ["O", 0.9039, 0.1989, 0.7839], ["Sc", 0.6912, 0.9197, 0.8673], ["O", 0.3497, 0.9704, 0.7894], ["O", 0.509, 0.0163, 0.675], ["O", 0.1927, 0.7044, 0.7833]]}, "structure_after_r2scan": {"lattice_angstrom": [[9.567, 5.524, 0.0], [-9.567, 5.524, 0.0], [0.0, 0.0, 44.247]], "sites_fractional": [["Ga", 0.0005, 0.4966, 0.6341], ["Ga", 0.166, 0.8295, 0.6329], ["Ga", 0.9985, 0.9983, 0.6343], ["Ga", 0.1655, 0.3303, 0.6351], ["Ga", 0.3311, 0.6625, 0.6348], ["Ga", 0.3319, 0.163, 0.6338], ["Ga", 0.498, 0.4969, 0.633], ["Ga", 0.6674, 0.8323, 0.6338], ["Ga", 0.4995, 0.9975, 0.6339], ["Ga", 0.6657, 0.3289, 0.6336], ["Ga", 0.8318, 0.6632, 0.6323], ["Ga", 0.8332, 0.1634, 0.6349], ["N", 0.1652, 0.6629, 0.6193], ["N", 0.3324, 0.9973, 0.6193], ["N", 0.1658, 0.1646, 0.62], ["N", 0.3309, 0.496, 0.6197], ["N", 0.4984, 0.8297, 0.6203], ["N", 0.4993, 0.33, 0.6197], ["N", 0.6649, 0.6638, 0.6191], ["N", 0.8339, 0.9994, 0.6195], ["N", 0.6677, 0.1638, 0.6196], ["N", 0.8333, 0.4959, 0.6195], ["N", 0.9996, 0.8322, 0.6195], ["N", 0.9994, 0.3299, 0.6202], ["Ga", 0.1666, 0.666, 0.5754], ["Ga", 0.3334, 0.9999, 0.5754], ["Ga", 0.1665, 0.1667, 0.5758], ["Ga", 0.3326, 0.4994, 0.5756], ["Ga", 0.4996, 0.8327, 0.5759], ["Ga", 0.5, 0.3329, 0.5755], ["Ga", 0.6663, 0.6665, 0.5752], ["Ga", 0.8336, 0.0003, 0.5755], ["Ga", 0.6672, 0.1663, 0.5756], ["Ga", 0.8336, 0.4993, 0.5754], ["Ga", 0.0002, 0.8338, 0.5754], ["Ga", 1.0, 0.3327, 0.5759], ["N", 0.0, 0.5, 0.561], ["N", 0.1667, 0.8333, 0.561], ["N", 0.0, 0.0, 0.561], ["N", 0.1667, 0.3333, 0.561], ["N", 0.3333, 0.6667, 0.561], ["N", 0.3333, 0.1667, 0.561], ["N", 0.5, 0.5, 0.561], ["N", 0.6667, 0.8333, 0.561], ["N", 0.5, 0.0, 0.561], ["N", 0.6667, 0.3333, 0.561], ["N", 0.8333, 0.6667, 0.561], ["N", 0.8333, 0.1667, 0.561], ["Ga", 0.0, 0.5, 0.5167], ["Ga", 0.1667, 0.8333, 0.5167], ["Ga", 0.0, 0.0, 0.5167], ["Ga", 0.1667, 0.3333, 0.5167], ["Ga", 0.3333, 0.6667, 0.5167], ["Ga", 0.3333, 0.1667, 0.5167], ["Ga", 0.5, 0.5, 0.5167], ["Ga", 0.6667, 0.8333, 0.5167], ["Ga", 0.5, 0.0, 0.5167], ["Ga", 0.6667, 0.3333, 0.5167], ["Ga", 0.8333, 0.6667, 0.5167], ["Ga", 0.8333, 0.1667, 0.5167], ["N", 0.1667, 0.6667, 0.5023], ["N", 0.3333, 1.0, 0.5023], ["N", 0.1667, 0.1667, 0.5023], ["N", 0.3333, 0.5, 0.5023], ["N", 0.5, 0.8333, 0.5023], ["N", 0.5, 0.3333, 0.5023], ["N", 0.6667, 0.6667, 0.5023], ["N", 0.8333, 1.0, 0.5023], ["N", 0.6667, 0.1667, 0.5023], ["N", 0.8333, 0.5, 0.5023], ["N", 0.0, 0.8333, 0.5023], ["N", 1.0, 0.3333, 0.5023], ["Ga", 0.1667, 0.6667, 0.458], ["Ga", 0.3333, 1.0, 0.458], ["Ga", 0.1667, 0.1667, 0.458], ["Ga", 0.3333, 0.5, 0.458], ["Ga", 0.5, 0.8333, 0.458], ["Ga", 0.5, 0.3333, 0.458], ["Ga", 0.6667, 0.6667, 0.458], ["Ga", 0.8333, 1.0, 0.458], ["Ga", 0.6667, 0.1667, 0.458], ["Ga", 0.8333, 0.5, 0.458], ["Ga", 0.0, 0.8333, 0.458], ["Ga", 1.0, 0.3333, 0.458], ["N", 0.0, 0.5, 0.4436], ["N", 0.1667, 0.8333, 0.4436], ["N", 0.0, 0.0, 0.4436], ["N", 0.1667, 0.3333, 0.4436], ["N", 0.3333, 0.6667, 0.4436], ["N", 0.3333, 0.1667, 0.4436], ["N", 0.5, 0.5, 0.4436], ["N", 0.6667, 0.8333, 0.4436], ["N", 0.5, 0.0, 0.4436], ["N", 0.6667, 0.3333, 0.4436], ["N", 0.8333, 0.6667, 0.4436], ["N", 0.8333, 0.1667, 0.4436], ["Ga", 0.0, 0.5, 0.3993], ["Ga", 0.1667, 0.8333, 0.3993], ["Ga", 0.0, 0.0, 0.3993], ["Ga", 0.1667, 0.3333, 0.3993], ["Ga", 0.3333, 0.6667, 0.3993], ["Ga", 0.3333, 0.1667, 0.3993], ["Ga", 0.5, 0.5, 0.3993], ["Ga", 0.6667, 0.8333, 0.3993], ["Ga", 0.5, 0.0, 0.3993], ["Ga", 0.6667, 0.3333, 0.3993], ["Ga", 0.8333, 0.6667, 0.3993], ["Ga", 0.8333, 0.1667, 0.3993], ["N", 0.1667, 0.6667, 0.3849], ["N", 0.3333, 1.0, 0.3849], ["N", 0.1667, 0.1667, 0.3849], ["N", 0.3333, 0.5, 0.3849], ["N", 0.5, 0.8333, 0.3849], ["N", 0.5, 0.3333, 0.3849], ["N", 0.6667, 0.6667, 0.3849], ["N", 0.8333, 1.0, 0.3849], ["N", 0.6667, 0.1667, 0.3849], ["N", 0.8333, 0.5, 0.3849], ["N", 0.0, 0.8333, 0.3849], ["N", 1.0, 0.3333, 0.3849], ["H", 0.3333, 1.0, 0.3618], ["H", 0.1667, 0.1667, 0.3618], ["H", 0.3333, 0.5, 0.3618], ["H", 0.5, 0.8333, 0.3618], ["H", 0.6667, 0.6667, 0.3618], ["H", 0.6667, 0.1667, 0.3618], ["H", 0.8333, 0.5, 0.3618], ["H", 0.0, 0.8333, 0.3618], ["H", 1.0, 0.3333, 0.3618], ["Ga", 0.0015, 0.5028, 0.0], ["Ga", 0.167, 0.8337, 0.0019], ["Ga", 0.9996, 0.0027, 0.0005], ["Ga", 0.168, 0.3382, 0.9989], ["Ga", 0.3348, 0.6698, 0.0], ["Ga", 0.3339, 0.1687, 0.0018], ["Ga", 0.5024, 0.5044, 0.9996], ["Ga", 0.6678, 0.837, 0.9996], ["Ga", 0.502, 0.004, 0.9996], ["Ga", 0.6687, 0.3379, 0.9998], ["Ga", 0.8333, 0.6708, 0.0003], ["Ga", 0.8347, 0.1706, 0.9994], ["N", 0.1678, 0.6673, 0.0149], ["N", 0.3351, 0.0019, 0.015], ["N", 0.1669, 0.1709, 0.0144], ["N", 0.3359, 0.5034, 0.0141], ["N", 0.5012, 0.8365, 0.0143], ["N", 0.5017, 0.3373, 0.0143], ["N", 0.6665, 0.6702, 0.0146], ["N", 0.8337, 0.0039, 0.0143], ["N", 0.669, 0.1715, 0.0142], ["N", 0.8352, 0.5037, 0.0144], ["N", 0.0001, 0.8362, 0.015], ["N", 0.0006, 0.3361, 0.0143], ["Ga", 0.1668, 0.6663, 0.0588], ["Ga", 0.3341, 0.0002, 0.0589], ["Ga", 0.1664, 0.1676, 0.0585], ["Ga", 0.3337, 0.5004, 0.0582], ["Ga", 0.5003, 0.8337, 0.0583], ["Ga", 0.5007, 0.3344, 0.0585], ["Ga", 0.6664, 0.6672, 0.0585], ["Ga", 0.8332, 0.0005, 0.0584], ["Ga", 0.6672, 0.1673, 0.0583], ["Ga", 0.8337, 0.5005, 0.0584], ["Ga", 0.9996, 0.8336, 0.0588], ["Ga", 0.0001, 0.3336, 0.0583], ["N", 0.0, 0.5, 0.0732], ["N", 0.1667, 0.8333, 0.0732], ["N", 0.0, 0.0, 0.0732], ["N", 0.1667, 0.3333, 0.0732], ["N", 0.3333, 0.6667, 0.0732], ["N", 0.3333, 0.1667, 0.0732], ["N", 0.5, 0.5, 0.0732], ["N", 0.6667, 0.8333, 0.0732], ["N", 0.5, 0.0, 0.0732], ["N", 0.6667, 0.3333, 0.0732], ["N", 0.8333, 0.6667, 0.0732], ["N", 0.8333, 0.1667, 0.0732], ["Ga", 0.0, 0.5, 0.1174], ["Ga", 0.1667, 0.8333, 0.1174], ["Ga", 0.0, 0.0, 0.1174], ["Ga", 0.1667, 0.3333, 0.1174], ["Ga", 0.3333, 0.6667, 0.1174], ["Ga", 0.3333, 0.1667, 0.1174], ["Ga", 0.5, 0.5, 0.1174], ["Ga", 0.6667, 0.8333, 0.1174], ["Ga", 0.5, 0.0, 0.1174], ["Ga", 0.6667, 0.3333, 0.1174], ["Ga", 0.8333, 0.6667, 0.1174], ["Ga", 0.8333, 0.1667, 0.1174], ["N", 0.1667, 0.6667, 0.1319], ["N", 0.3333, 1.0, 0.1319], ["N", 0.1667, 0.1667, 0.1319], ["N", 0.3333, 0.5, 0.1319], ["N", 0.5, 0.8333, 0.1319], ["N", 0.5, 0.3333, 0.1319], ["N", 0.6667, 0.6667, 0.1319], ["N", 0.8333, 1.0, 0.1319], ["N", 0.6667, 0.1667, 0.1319], ["N", 0.8333, 0.5, 0.1319], ["N", 0.0, 0.8333, 0.1319], ["N", 1.0, 0.3333, 0.1319], ["Ga", 0.1667, 0.6667, 0.1761], ["Ga", 0.3333, 1.0, 0.1761], ["Ga", 0.1667, 0.1667, 0.1761], ["Ga", 0.3333, 0.5, 0.1761], ["Ga", 0.5, 0.8333, 0.1761], ["Ga", 0.5, 0.3333, 0.1761], ["Ga", 0.6667, 0.6667, 0.1761], ["Ga", 0.8333, 1.0, 0.1761], ["Ga", 0.6667, 0.1667, 0.1761], ["Ga", 0.8333, 0.5, 0.1761], ["Ga", 0.0, 0.8333, 0.1761], ["Ga", 1.0, 0.3333, 0.1761], ["N", 0.0, 0.5, 0.1906], ["N", 0.1667, 0.8333, 0.1906], ["N", 0.0, 0.0, 0.1906], ["N", 0.1667, 0.3333, 0.1906], ["N", 0.3333, 0.6667, 0.1906], ["N", 0.3333, 0.1667, 0.1906], ["N", 0.5, 0.5, 0.1906], ["N", 0.6667, 0.8333, 0.1906], ["N", 0.5, 0.0, 0.1906], ["N", 0.6667, 0.3333, 0.1906], ["N", 0.8333, 0.6667, 0.1906], ["N", 0.8333, 0.1667, 0.1906], ["Ga", 0.0, 0.5, 0.2348], ["Ga", 0.1667, 0.8333, 0.2348], ["Ga", 0.0, 0.0, 0.2348], ["Ga", 0.1667, 0.3333, 0.2348], ["Ga", 0.3333, 0.6667, 0.2348], ["Ga", 0.3333, 0.1667, 0.2348], ["Ga", 0.5, 0.5, 0.2348], ["Ga", 0.6667, 0.8333, 0.2348], ["Ga", 0.5, 0.0, 0.2348], ["Ga", 0.6667, 0.3333, 0.2348], ["Ga", 0.8333, 0.6667, 0.2348], ["Ga", 0.8333, 0.1667, 0.2348], ["N", 0.1667, 0.6667, 0.2493], ["N", 0.3333, 1.0, 0.2493], ["N", 0.1667, 0.1667, 0.2493], ["N", 0.3333, 0.5, 0.2493], ["N", 0.5, 0.8333, 0.2493], ["N", 0.5, 0.3333, 0.2493], ["N", 0.6667, 0.6667, 0.2493], ["N", 0.8333, 1.0, 0.2493], ["N", 0.6667, 0.1667, 0.2493], ["N", 0.8333, 0.5, 0.2493], ["N", 0.0, 0.8333, 0.2493], ["N", 1.0, 0.3333, 0.2493], ["H", 0.3333, 1.0, 0.2723], ["H", 0.1667, 0.1667, 0.2723], ["H", 0.3333, 0.5, 0.2723], ["H", 0.5, 0.8333, 0.2723], ["H", 0.6667, 0.6667, 0.2723], ["H", 0.6667, 0.1667, 0.2723], ["H", 0.8333, 0.5, 0.2723], ["H", 0.0, 0.8333, 0.2723], ["H", 1.0, 0.3333, 0.2723], ["O", 0.1659, 0.823, 0.675], ["Sc", 0.8326, 0.4916, 0.6993], ["O", 0.6679, 0.0027, 0.9096], ["O", 0.8085, 0.8454, 0.9033], ["O", 0.6253, 0.1324, 0.7845], ["O", 0.1717, 0.3282, 0.784], ["O", 0.529, 0.8427, 0.84], ["O", 0.9971, 0.4877, 0.6766], ["O", 0.1623, 0.9783, 0.723], ["O", 0.71, 0.4158, 0.7778], ["O", 0.9907, 0.662, 0.7235], ["O", 0.7266, 0.5514, 0.9019], ["O", 0.4955, 0.5044, 0.836], ["Sc", 0.6665, 0.172, 0.9315], ["Sc", 0.1907, 0.03, 0.8225], ["Sc", 0.3522, 0.8311, 0.8154], ["O", 0.171, 0.3469, 0.8558], ["O", 0.8264, 0.8078, 0.7235], ["Sc", 0.4964, 0.3294, 0.7018], ["O", 0.9987, 0.1537, 0.7274], ["O", 0.17, 0.3677, 0.9582], ["Sc", 0.0081, 0.3392, 0.9305], ["O", 0.0359, 0.8471, 0.8439], ["O", 0.6753, 0.8418, 0.9577], ["Sc", 0.1671, 0.1573, 0.7043], ["Sc", 0.1837, 0.5304, 0.8615], ["Sc", 0.6596, 0.1505, 0.7021], ["Sc", 0.3042, 0.3598, 0.8202], ["O", 0.8323, 0.6561, 0.6739], ["O", 0.9995, 0.1758, 0.9062], ["O", 0.8302, 0.3242, 0.7253], ["Sc", 0.1884, 0.8451, 0.8769], ["Sc", 0.539, 0.6834, 0.8169], ["O", 0.3118, 0.5708, 0.8156], ["Sc", 0.6932, 0.0107, 0.8046], ["O", 0.5058, 0.8247, 0.7839], ["O", 0.3051, 0.2044, 0.8502], ["Sc", 0.012, 0.1216, 0.7787], ["O", 0.9518, 0.7131, 0.7843], ["Sc", 0.1678, 0.66, 0.7024], ["O", 0.3396, 0.9779, 0.8464], ["Sc", 0.0117, 0.6155, 0.8165], ["O", 0.1729, 0.513, 0.9077], ["Sc", 0.1672, 0.6814, 0.9333], ["O", 0.4299, 0.2915, 0.7973], ["O", 0.0, 0.997, 0.6766], ["Sc", 0.8109, 0.3078, 0.7728], ["Sc", 0.7781, 0.6061, 0.7595], ["O", 0.1632, 0.8309, 0.9605], ["Sc", 0.4948, 0.828, 0.7402], ["O", 0.8282, 0.5715, 0.8413], ["Sc", 0.6706, 0.6807, 0.9312], ["Sc", 0.8245, 0.9835, 0.7052], ["O", 0.6673, 0.9972, 0.7254], ["Sc", 0.8004, 0.4124, 0.8691], ["O", 0.1858, 0.7027, 0.8455], ["O", 0.4957, 0.6579, 0.7245], ["O", 0.9907, 0.465, 0.7879], ["O", 0.8121, 0.6585, 0.9592], ["Sc", 0.852, 0.0115, 0.932], ["O", 0.0529, 0.1107, 0.8257], ["O", 0.6799, 0.6446, 0.7913], ["O", 0.6661, 0.3259, 0.6758], ["Sc", 0.1819, 0.5133, 0.7774], ["Sc", 0.4909, 0.8459, 0.9314], ["O", 0.745, 0.7837, 0.8448], ["Sc", 0.6561, 0.6661, 0.6991], ["O", 0.3298, 0.1597, 0.6759], ["O", 0.667, 0.3432, 0.9575], ["O", 0.3335, 0.3255, 0.7218], ["O", 0.8335, 0.16, 0.6775], ["O", 0.002, 0.0023, 0.9586], ["Sc", 0.3337, 0.99, 0.7002], ["O", 0.8366, 0.3512, 0.9104], ["O", 0.3417, 0.3442, 0.9097], ["Sc", 0.4778, 0.3163, 0.935], ["O", 0.5281, 0.2045, 0.9068], ["Sc", 0.3321, 0.4963, 0.7033], ["O", 0.3351, 0.6782, 0.9579], ["O", 0.8429, 0.1769, 0.9569], ["O", 0.4939, 0.4942, 0.6751], ["O", 0.3132, 0.8289, 0.7273], ["Sc", 0.6211, 0.4468, 0.8168], ["Sc", 0.8795, 0.8309, 0.8082], ["Sc", 0.9923, 0.823, 0.6991], ["O", 0.1856, 0.0207, 0.8976], ["O", 0.6898, 0.8348, 0.6746], ["Sc", 0.8579, 0.726, 0.8739], ["O", 0.0022, 0.5114, 0.9577], ["Sc", 0.9647, 0.2288, 0.838], ["O", 0.9756, 0.4262, 0.8498], ["Sc", 0.182, 0.2059, 0.8853], ["O", 0.1574, 0.321, 0.6774], ["O", 0.1662, 0.4964, 0.7275], ["Sc", 0.8421, 0.5244, 0.9343], ["Sc", 0.3386, 0.5085, 0.9311], ["O", 0.7784, 0.0731, 0.8479], ["O", 0.4939, 0.1621, 0.7253], ["O", 0.6703, 0.5016, 0.7206], ["Sc", 0.4755, 0.1704, 0.7734], ["O", 0.6297, 0.2987, 0.8452], ["O", 0.0166, 0.6883, 0.9032], ["Sc", 0.1467, 0.849, 0.7631], ["O", 0.3185, 0.8257, 0.9072], ["O", 0.524, 0.0126, 0.9586], ["Sc", 0.9991, 0.3211, 0.7046], ["O", 0.8127, 0.9408, 0.7862], ["Sc", 0.4525, 0.1659, 0.8651], ["Sc", 0.1658, 0.9944, 0.9413], ["O", 0.0794, 0.9776, 0.7827], ["O", 0.5024, 0.5033, 0.9569], ["O", 0.5046, 0.6842, 0.9104], ["O", 0.3306, 0.1622, 0.9599], ["O", 0.3055, 0.6369, 0.6756], ["O", 0.8838, 0.1957, 0.7954], ["Sc", 0.6812, 0.8975, 0.8712], ["O", 0.3188, 0.9856, 0.788], ["O", 0.4993, 0.0134, 0.675], ["O", 0.1953, 0.714, 0.7858]]}, "definitions": "The barrier for holes is the channel's valence edge less the insulator's, and that for electrons is the insulator's conduction edge less the channel's. By our own rule, the glass's valence edge passes over one filled level for every 20 anions, which in oxides usually puts it 0.2 to 0.7 eV under the highest, and with nitrogen can put it further. Its conduction edge passes over up to as many empty levels that are spread over fewer than ten atoms.", "notes_on_the_results": {"known_limit": "Against 12 measured cases on GaN and SiC, ten of this method's conduction edges were within about 0.8 eV, as often high as low. MgO's was about 3 eV too low, and that of an oxide of Al and Ti 1.5 eV too high. So a change in the barrier for electrons between insulators was no better than predicting none. "}, "run_times": ["r²SCAN and HSE06 on the channel's crystal (4 atoms): 11 s on 16 vCPUs (Intel Xeon).", "melt, quench and vibrations of the glass with PET-MAD, 6 runs (105 atoms): 959 to 2,937 s each on 4 vCPUs (AMD EPYC, Intel Xeon).", "r²SCAN relaxation of the glass in the DFT code, 6 runs (105 atoms): 75 to 466 s each on 16 vCPUs (AMD EPYC, Intel Xeon).", "levels of the glass in the DFT code, once with HSE06 and twice with dielectric-dependent PBE0, 6 runs (105 atoms): 253 to 497 s each on 16 vCPUs (AMD EPYC).", "melt and quench of the insulator on the channel with PET-MAD, 10 runs (287 atoms): 556 to 1,922 s each on 16 vCPUs (AMD EPYC, Intel Xeon).", "r²SCAN relaxation of the stack in the DFT code, 10 runs (377 atoms): 369 to 1,506 s each on 16 vCPUs (AMD EPYC, Intel Xeon)."]}